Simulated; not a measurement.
{"formula": "WGe2", "space_group": "I4/mmm", "property": "Seebeck coefficient against doping and temperature", "of": {"carriers": "holes"}, "method": {"name": "Boltzmann equation at a constant relaxation time, on HSE06's bands with spin–orbit coupling, as our own script fitted them to its levels and r²SCAN's", "program": "The DFT code and BoltzTraP2 26.3.1", "known_error": "In our tests on five undoped semimetals at 300 K, it had the wrong sign in two, and missed the measured coefficients by 8 to 79 μV/K, while it gave another, Fe₂VAl, a false gap of about 1 eV. In later tests with the DFT code on ScAs and WSi₂, whose bands overlap by over 1 eV, it had the right signs, and missed their small coefficients by up to 7 μV/K. Our only test on a doped crystal whose bands overlap by over 0.1 eV in r²SCAN was Cu₃SbSe₄, which is really a semiconductor, and there it missed measured coefficients by up to 370 μV/K."}, "notes": ["Each mass is that of one parabolic band with as many holes and the same conductivity or Seebeck coefficient. Those are of the holes alone, and count the undoped crystal's own among them.", "The values without an axis are for grains of all orientations side by side.", "While one sign of carrier conducts, the coefficient depends on how the relaxation time changes with energy, and not on its length. The second set of values has scattering in proportion to the density of states, which in doped crystals missed measurements by more, nearly always falling short, and sometimes had the wrong sign. Among undoped semimetals it had the measured sign in CoSi, NbP, NbAs, TaAs and ScAs, but on r²SCAN's bands not in Fe₂VAl.", "Doping only moves the Fermi level in the static crystal's bands, which is crude at 10²¹ per cm³. Phonon drag and polarons are left out, and whether the crystal can be so doped or so heated isn't calculated.", "The remaining notes are on the crystal's structure and ground state.", "The measured crystal that matches it was made under high pressure, and may be only metastable at normal pressure.", "A real form can lie above another if it is made at high pressure or temperature. DFT can also misrank two forms, as r²SCAN puts rutile above anatase, and hcp Co above bcc."], "caution": "Some of these results are doubtful; see the notes after them.", "structure": {"cell": {"a": 3.323, "c": 8.179}, "sites": [["W", "2a", 0, 0, 0], ["Ge", "4e", 0, 0, 0.3377]], "relaxed_in": "r²SCAN", "starting_structure": "a calculated one from the Materials Project"}, "values": {"net_doping_per_cm3": [1e+18, 1e+19, 1e+20, 1e+21], "seebeck_coefficient_microvolt_per_K": {"300 K": [-6, -6, -5, 10], "600 K": [-13, -13, -10, 14], "900 K": [-19, -18, -15, 14]}, "seebeck_coefficient_with_scattering_by_density_of_states_microvolt_per_K": {"300 K": [3, 2, -3, -39], "600 K": [-5, -5, -10, -44], "900 K": [-13, -13, -16, -36]}, "seebeck_coefficient_by_axis_microvolt_per_K": {"a": {"300 K": [4, 4, 4, 18], "600 K": [10, 10, 12, 30], "900 K": [17, 17, 20, 40]}, "c": {"300 K": [-21, -21, -21, -11], "600 K": [-47, -47, -45, -25], "900 K": [-69, -69, -67, -45]}}, "conductivity_over_relaxation_time_1e18_per_ohm_m_s": {"300 K": [140, 140, 140, 140], "600 K": [150, 150, 150, 150], "900 K": [160, 160, 160, 160]}, "conductivity_over_relaxation_time_by_axis_1e18_per_ohm_m_s": {"a": {"300 K": [130, 130, 130, 150], "600 K": [130, 130, 130, 160], "900 K": [140, 140, 140, 160]}, "c": {"300 K": [170, 170, 160, 120], "600 K": [180, 180, 170, 130], "900 K": [200, 200, 190, 150]}}, "undoped_seebeck_coefficient_microvolt_per_K": {"300 K": -6, "600 K": -13, "900 K": -19}, "undoped_seebeck_coefficient_with_scattering_by_density_of_states_microvolt_per_K": {"300 K": 3, "600 K": -5, "900 K": -13}, "undoped_seebeck_coefficient_by_axis_microvolt_per_K": {"a": {"300 K": 4, "600 K": 10, "900 K": 17}, "c": {"300 K": -21, "600 K": -47, "900 K": -69}}, "undoped_conductivity_over_relaxation_time_1e18_per_ohm_m_s": {"300 K": 140, "600 K": 150, "900 K": 160}, "undoped_conductivity_over_relaxation_time_by_axis_1e18_per_ohm_m_s": {"a": {"300 K": 130, "600 K": 130, "900 K": 140}, "c": {"300 K": 170, "600 K": 180, "900 K": 200}}, "undoped_carriers_of_each_sign_per_cm3": {"300 K": 7.8e+20, "600 K": 8.3e+20, "900 K": 9.4e+20}, "fermi_level_below_the_valence_band_top_eV": {"300 K": [0.68, 0.68, 0.7, 0.83], "600 K": [0.68, 0.68, 0.7, 0.82], "900 K": [0.68, 0.68, 0.69, 0.8]}, "conductivity_mass_in_electron_masses": {"300 K": [0.31, 0.31, 0.32, 0.4], "600 K": [0.32, 0.32, 0.33, 0.4], "900 K": [0.35, 0.35, 0.35, 0.42]}, "seebeck_mass_in_electron_masses": {"300 K": [0.32, 0.32, 0.34, 1.1], "600 K": [0.45, 0.45, 0.48, 1.0], "900 K": [0.58, 0.58, 0.61, 0.98]}, "highest_power_factor_over_relaxation_time_1e10_W_per_m_K2_s": {"300 K": 1.3, "600 K": 2.9, "900 K": 2.8}, "doping_at_that_power_factor_per_cm3": {"300 K": 1e+21, "600 K": 1e+21, "900 K": 1e+21}, "seebeck_coefficient_at_that_power_factor_microvolt_per_K": {"300 K": 10, "600 K": 14, "900 K": 14}, "overlap_of_these_bands_eV": 1.23}, "ground_state": {"method": "r²SCAN", "program": "dft", "energy_above_hull_meV_per_atom": 127, "magnetic_order": "none"}, "notes_on_the_results": {"notes": ["The bands are r²SCAN's, corrected by a fit to HSE06's own levels at 108 k-points. Near the edges the fit misses a point that is left out of it by about 22 meV, on average.", "The bands have an overlap of 1.23 eV, against an overlap of 1.09 eV in r²SCAN with spin–orbit coupling. A narrow gap or an overlap can change much with the method, and these results with it.", "Within 0.3 eV of their top, the valence bands have maxima at a point near k = (0, 0, 0.38) (2 valleys) and at a point near k = (0, 0, 0.62) (2 valleys). Here k is in the reciprocal axes of the conventional cell. Valleys with a barrier of under 15 meV between them count as one.", "BoltzTraP2 interpolated the bands from 697 k-points that symmetry leaves distinct, and misses further points in and around the overlap by about 3 meV.", "If the real crystal has a gap, even HSE06 may leave it too narrow or closed, since the structure was relaxed without one, which can move the bonds that set it.", "The undoped crystal's own electrons and holes change the coefficient by 10 μV/K or more up to 10²⁰ per cm³ at 300 K, up to 10²¹ at 600 K and up to 10²¹ at 900 K, and the second set's often at heavier doping and lower temperature too. Those values, of which some even have their sign reversed, hang on the overlap, and on giving electrons and holes the same relaxation time.", "The undoped values hang on the overlap, and the coefficient above all on the assumption that electrons and holes have the same relaxation time. At 300 K the two sets disagree even in its sign, so the bands alone don't settle it.", "The highest power factor is sought among the dopings of 10¹⁷ to 10²¹ per cm³ that give the coefficient the carriers' own sign, and leave the Fermi level within 0.5 eV of the overlap. At 300, 600 and 900 K it is still rising at one of those limits. At 300, 600 and 900 K its coefficient is under 100 μV/K in size, so the carriers' own conduction of heat would leave a poor thermoelectric.", "The remaining notes are on the crystal's structure and ground state.", "Another structure of this formula, one from the Materials Project in space group Pnma, lies 58 meV per atom below the crystal."]}, "run_times": {"this_property": ["r²SCAN+SOC single point with band energies, 6 runs (3 atoms, 1,125 k-points): from 11 s (bands at 15 k-points) to 19 s (bands at 99 k-points) on 4 vCPUs (AMD EPYC), summing to 84 s.", "r²SCAN+SOC single point with band energies, 2 runs (3 atoms, 1,125 k-points): 10 s (bands at 280 k-points) and 11 s (bands at 260 k-points) on 16 vCPUs (AMD EPYC).", "Gaussian-process model of a hybrid's correction to the bands, 5 runs: 1 to 3 s each on 4 vCPUs (Intel Xeon), summing to 8 s.", "HSE06+SOC single point with band energies, 4 runs (3 atoms, 147 k-points, light settings): from 3.0 min (bands at 20 k-points) to 4.1 min (bands at 28 k-points) on 16 vCPUs, summing to 14 min.", "BoltzTraP2, band interpolation and Boltzmann transport (3 atoms, 6 bands, 697 irreducible k-points): 44 s on 4 vCPUs (Intel Xeon).", "BoltzTraP2, band interpolation and search for valleys (3 atoms, 6 bands, 697 irreducible k-points): 38 s on 4 vCPUs (Intel Xeon).", "Together these used 4.0 vCPU-hours."]}}